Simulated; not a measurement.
{"formula": "Ac2IrHg", "space_group": "R-3m", "property": "Bader charges", "method": {"name": "r²SCAN, with Bader's analysis of the density", "program": "our DFT code", "known_error": "In our tests on over 100 crystals, our DFT code's and VASP's mean charges of an element differed by 0.01 e in the median, and by about 0.3 e at most, in perchlorates, where our DFT code's match a calculation with all the electrons."}, "notes": ["A Bader charge is not an oxidation state: in a salt it's usually smaller, and in an alloy it also counts how the atoms share the space.", "Our own script averages the atoms' charges, and gives any maximum of the density on a bond between two like atoms of a non-metal or metalloid to those atoms.", "Electrons between the atoms, as in an electride, count as an atom's unless the density has a maximum there.", "The values leave out spin–orbit coupling."], "values": {"mean_charges_e": {"Ac": 1.52, "Ir": -2.08, "Hg": -0.96}, "mean_basin_volumes_Å3": {"Ac": 28.4, "Ir": 34.6, "Hg": 41.3}}, "structure": {"cell": {"a": 4.355, "c": 24.234}, "sites": [["Ac", "6c", 0, 0, 0.2666], ["Ir", "3a", 0, 0, 0], ["Hg", "3b", 0, 0, 0.5]], "relaxed_in": "r²SCAN", "starting_structure": "a calculated one from the Alexandria database"}, "ground_state": {"method": "r²SCAN", "program": "our DFT code", "energy_above_hull_meV_per_atom": 0, "magnetic_order": "none"}, "run_times": {"this_property": ["Our DFT code, r²SCAN single point with Bader charges (4 atoms, 1,728 k-points): 47 s on 4 vCPUs (Intel Xeon)."]}}